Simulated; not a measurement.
{"formula": "Ti4PtBi2", "space_group": "I4/mcm", "property": "Bader charges", "method": {"name": "r²SCAN, with Bader's analysis of the density", "program": "our DFT code", "known_error": "In our tests on over 100 crystals, our DFT code's and VASP's mean charges of an element differed by 0.01 e in the median, and by about 0.3 e at most, in perchlorates, where our DFT code's match a calculation with all the electrons."}, "notes": ["A Bader charge is not an oxidation state: in a salt it's usually smaller, and in an alloy it also counts how the atoms share the space.", "Our own script averages the atoms' charges, and gives any maximum of the density on a bond between two like atoms of a non-metal or metalloid to those atoms.", "Electrons between the atoms, as in an electride, count as an atom's unless the density has a maximum there.", "The values leave out spin–orbit coupling.", "The remaining notes are on the crystal's structure and ground state.", "r²SCAN can give a metal moments that are too large, or that the real one lacks, and can choose the wrong order."], "caution": "The crystal's structure or ground state is in some doubt; see the notes after the results.", "values": {"mean_charges_e": {"Ti": 1.18, "Pt": -2.12, "Bi": -1.3}, "mean_basin_volumes_Å3": {"Ti": 12.6, "Pt": 24.1, "Bi": 34.9}}, "structure": {"cell": {"a": 10.576, "c": 5.167}, "sites": [["Ti", "16k", 0.0856, 0.2063, 0], ["Pt", "4a", 0, 0, 0.25], ["Bi", "8h", 0.1413, 0.6413, 0]], "relaxed_in": "r²SCAN", "starting_structure": "a calculated one, made by putting other elements into a structure from the Materials Project or the Crystallography Open Database and relaxing it with the learned potential PET-OMat"}, "ground_state": {"method": "r²SCAN", "program": "our DFT code", "energy_above_hull_meV_per_atom": 7, "magnetic_order": "ferromagnetic", "kind_of_order_is_decided_in_this_method": false}, "notes_on_the_results": {"notes": ["The remaining notes are on the crystal's structure and ground state.", "The magnetic order is undecided, since the lowest states are too close to rank with confidence."]}, "run_times": {"this_property": ["Our DFT code, r²SCAN single point with Bader charges (14 atoms, 320 k-points, spin-polarised): 5.6 min on 16 vCPUs (AMD EPYC)."]}}